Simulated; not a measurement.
{"molecule": "ZnH(tBu)", "what": "The cross section and rate for the ionisation of (tert-butyl)hydridozinc by electrons, with its polarisability, in the gas", "formula": "C4H10Zn", "ligands": {"tBu": "tert-butyl"}, "about": "Each species is calculated as one molecule in vacuum, in its lowest form found. Molecules are chosen to fill series, and some have never been made.", "series": ["The ions of MH(tBu), in the gas", "The ions of Zn(tBu)X, in the gas", "The ions of ZnHX, in the gas", "The ions of ZnH₂₋ₙ(tBu)ₙ, in the gas"], "method": {"structure": "The lowest form found of the neutral, a singlet, from starts that the learned potential OrbMol-v2 proposed. It was relaxed in ωB97X-D3(BJ), in PySCF.", "cross_section": "The binary-encounter-Bethe (BEB) model of Kim and Rudd (Phys. Rev. A 50, 3954), a formula with no fitted constant, on the binding and kinetic energies of Hartree–Fock orbitals from PySCF 2.15.1. Those are in def2-TZVP. The level with the largest share (100%) of the orbital that ωB97X-D3(BJ)'s ion lacks is moved to ωB97M-V's vertical ionisation energy, as is any that lies above that, and the others keep Hartree–Fock's energies, which are often too deep. The rates depend strongly on those levels, so they're rougher than the peak. It's the total over all the ions that a collision gives, but leaves out excitation followed by autoionisation. Orbitals of like energies are listed together. Atoms beyond Ne have that basis uncontracted, and SBKJC core potentials, after Huo and Kim (Chem. Phys. Lett. 319, 576). Ionisation from those cores is left out.", "on_G₀W₀'s_levels": "The same sum, on ωB97X-D3(BJ)'s orbitals in that basis, with their binding energies from PySCF's G₀W₀ (density-fitted, by analytic continuation), and with no level moved. Each estimates a band of the photoelectron spectrum, without spin–orbit coupling, though beyond about 20 eV a real band often breaks up into satellites. Levels that DFT puts deeper than 40 eV only keep DFT's energies, and are marked so. A level's make-up is Löwdin's, in the free atoms' orbitals.", "dipole_and_polarisability": "ωB97M-V without its VV10 term, in PySCF, with all electrons in x2c-TZVPPall and diffuse functions. The polarisability is the electronic part alone, from the dipole in small static fields."}, "checks_against_measurements": ["On 13 measured peak cross sections of main-group molecules (etchants, CO2 and halides of Si, Ga, Ge and Sn), BEB on Hartree–Fock's levels is off by a mean of 1.54 Å² (20.6%), and it misses the limits that were set beforehand (20% in values, 50% in their differences, and 85% of those with the right sign). Its mean signed error is -9.8%, and its largest is 3.71 Å². Its differences between related molecules are 38% off, and 10 of the 11 that are clearly not zero have the right sign. On those 13, BEB on G₀W₀'s levels is off by 22.7%, and misses the limits too. On 7 more (alcohols, oxides of nitrogen and C2H2), which are too few to judge, the two are off by 12.5% and 20.6%, or 16.1% and 19.5% with a rough value for SiMe4.", "The rates, and the cross sections away from the peak, aren't checked.", "On 240 measured photoelectron bands up to 20 eV, of 50 small closed-shell molecules with no metal (matched in order), G₀W₀ is off by a mean of 0.24 eV (1.6%) and at most 1.0 eV, which passes the limit of 3% that was set beforehand. On 58 measured first bands of closed shells, many with heavy atoms, G₀W₀ is off by a mean of 0.15 eV (1.3%) and at most 0.5 eV, which passes the limit of 3% that was set beforehand. Radicals' aren't checked.", "On 16 measured polarisabilities (of hydrides, halides, three metallocenes and OsO4), ωB97M-V is off by a mean of 0.31 Å³ (3.6%), which passes the limit of 6% that was set beforehand, as do its trends. It had no case like this one, so this counts as unchecked."], "vertical_ionisation_energy_eV": {"ωB97M-V": 8.66, "PBE0-D3(BJ)": 8.48, "r²SCAN-D4": 8.4, "B2GP-PLYP-D3(BJ)": 8.65, "CCSD(T)": 8.73}, "Hartree–Fock_orbitals_[binding_eV,kinetic_eV,electrons]": [[9.1, 31.0, 2, "moved to the ionisation energy"], [12.0, 23.8, 2], [12.4, 35.1, 4], [13.8, 28.1, 2], [14.3, 27.4, 4], [15.9, 26.7, 4], [16.6, 26.7, 2], [19.5, 75.8, 2], [21.4, 300.8, 8], [21.5, 239.0, 2], [25.0, 35.4, 4], [29.0, 34.9, 2], [106.0, 151.2, 6], [158.3, 79.3, 2], [305.1, 436.0, 8]], "BEB_cross_section_Å²": {"10 eV": 0.259, "12 eV": 0.645, "15 eV": 1.98, "20 eV": 5.05, "30 eV": 9.55, "50 eV": 13.3, "70 eV": 14.1, "100 eV": 13.8, "200 eV": 11.2, "500 eV": 6.79, "1000 eV": 4.23}, "its_peak": {"eV": 75, "Å²": 14.1}, "BEB_rate_coefficient_for_Maxwellian_electrons_m³_per_s": {"kT = 2 eV": {"value": 4.1e-16, "with_the_methods'_highest_and_lowest_ionisation_energies": [3.9e-16, 4.6e-16]}, "kT = 3 eV": {"value": 3e-15, "with_the_methods'_highest_and_lowest_ionisation_energies": [2.9e-15, 3.2e-15]}, "kT = 5 eV": {"value": 1.9e-14, "with_the_methods'_highest_and_lowest_ionisation_energies": [1.8e-14, 1.9e-14]}, "kT = 10 eV": {"value": 9.7e-14, "with_the_methods'_highest_and_lowest_ionisation_energies": [9.6e-14, 9.9e-14]}}, "on_G₀W₀'s_levels": {"G₀W₀_levels_[binding_eV,kinetic_eV,electrons,make-up]": [[8.8, 31.5, 2, "54% C 2p, 36% H 1s"], [11.6, 36.8, 4, "75% C 2p, 22% H 1s"], [11.7, 33.9, 2, "50% H 1s, 39% Zn 4s"], [13.1, 28.9, 2, "56% C 2p, 42% H 1s"], [13.5, 30.1, 4, "60% C 2p, 37% H 1s"], [14.9, 34.5, 4, "65% C 2p, 28% H 1s"], [15.4, 53.2, 2, "60% C 2p, 23% H 1s"], [16.6, 199.3, 2, "63% Zn 3d"], [16.8, 298.1, 8, "98% Zn 3d"], [18.1, 80.7, 2, "32% C 2p, 25% C 2s"], [22.1, 35.7, 4, "48% C 2s, 34% H 1s"], [25.0, 35.4, 2, "66% C 2s, 20% H 1s"], [90.3, 150.6, 6, "100% Zn 3p", "DFT's"], [137.6, 78.8, 2, "99% Zn 3s", "DFT's"], [279.2, 435.5, 8, "99% C 1s", "DFT's"]], "BEB_cross_section_Å²": {"10 eV": 0.214, "12 eV": 0.666, "15 eV": 2.25, "20 eV": 5.66, "30 eV": 10.5, "50 eV": 14.4, "70 eV": 15.3, "100 eV": 15.0, "200 eV": 12.3, "500 eV": 7.54, "1000 eV": 4.71}, "its_peak": {"eV": 76, "Å²": 15.3}, "BEB_rate_coefficient_for_Maxwellian_electrons_m³_per_s": {"kT = 2 eV": 4.2e-16, "kT = 3 eV": 3.2e-15, "kT = 5 eV": 2.1e-14, "kT = 10 eV": 1.1e-13}, "agreement": "Its first level, at 8.82 eV, is 2% above ωB97M-V's vertical ionisation energy. Its peak is 9% above that on Hartree–Fock's levels, and its rate at kT = 3 eV is 9% above theirs."}, "in_ωB97M-V": {"dipole_moment_D": 0.37, "mean_polarisability_Å³": 11.8}, "atoms_in_ωB97X-D3(BJ)_Å": "Zn 0.000 0.000 0.000; H -0.373 -0.877 1.217; C 1.585 2.105 -1.163; C 0.472 1.120 -1.553; C -0.762 1.909 -2.019; C 0.966 0.229 -2.704; H 2.504 1.589 -0.836; H 1.861 2.742 -2.027; H 1.275 2.783 -0.349; H -1.588 1.246 -2.328; H -1.149 2.580 -1.232; H -0.511 2.544 -2.892; H 1.236 0.845 -3.585; H 1.864 -0.350 -2.427; H 0.196 -0.488 -3.036", "run_times": ["ωB97X-D3(BJ) relaxations of a neutral species, with its vibrations, and its single points in four functionals and with spin–orbit coupling, and its ions at that structure, its Hartree–Fock orbitals and its dipole in small fields, in PySCF (15 atoms): 656 s on 4 vCPUs (AMD EPYC).", "ωB97X-D3(BJ) single points of a neutral and its cation, with the neutral's Hartree–Fock orbitals and G0W0 levels, in PySCF (15 atoms): 102 s on 4 vCPUs (Intel Xeon)."]}